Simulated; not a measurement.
{"subject": "Segregation of W in place of Ni to the Σ9 (221)[1-10] symmetric tilt boundary of NiAl (CsCl type)", "series": ["Guests in place of Ni at the Σ9 (221)[1-10] symmetric tilt boundary of NiAl (CsCl type), in which the guest changes", "W in place of Ni at the grain boundaries of NiAl (CsCl type), in which the boundary changes"], "method": "Plane-wave PAW r²SCAN, at a cutoff of 480 eV, with no spin–orbit coupling, zero-point energy or entropy. The periodic cell has 168 sites and one guest for every 0.74 nm² of the boundary, 8.6 Å from its images. Its size is fixed, and its second boundary, whose atoms are held, is 13.9 Å away. The learned potential PET-MAD proposed forms at the boundary from 48 starts. r²SCAN relaxed 6 of those forms, mostly the likeliest to be lowest. The perfect crystal, in a cell of 128 sites, was searched likewise. Throughout, the perfect crystal included, the guest replaces one Ni atom. It may prefer another sort of site, which isn't compared here. A guest beside a vacancy wasn't tried, and a large one may lie lower there. Relaxations ran to 0.015 eV/Å, looser than the program's default, on 5 k-points with a Gaussian smearing of 0.25 eV. Each energy is a single point on 30 k-points, at a smearing of 0.15 eV, with a search for lower electronic states, extrapolated to no smearing. In those the program solves a few k-points and interpolates to the rest, which isn't its default, and the search's trials take a coarser mesh. The other cells' meshes are about as dense. The other methods are such single points on r²SCAN's lowest structures, scaled to their own volume of NiAl: PBEsol (360 eV, lengths × 0.9993) and RPBE (360 eV, lengths × 1.0186). Neighbours are an element's atoms up to 1.25 times as far as its nearest. A Bader charge is left out where the program warned that the basins are ill-defined. A segregation energy is a form's energy less that of the guest's lowest form in the perfect crystal, so a negative one means that the boundary binds it. The perfect crystal's lowest form was also relaxed in r²SCAN in a cell of 432 sites. That changes its lowest energy by -0.12 eV in r²SCAN, and the segregation energies count from there. PBEsol and RPBE take r²SCAN's change. Whether the guest would dissolve or precipitate isn't tested.", "known_errors": "In our tests on 6 cases in conducting compounds, twice the area moved the lowest segregation energy by 0.03 eV on average (3% of the mean size, and at most 0.05 eV), and the change in the work of separation by 0.02 eV on average (2% of the mean size, and at most 0.03 eV). Harder searches on other potentials found a form over 0.05 eV lower, in the bulk or at the boundary, in 1 of 20 random cases, and on the faces in 1 of 20. The wider cells were of NiAl, RuAl and TiN, the searches were in those, ZrN and TaN, and neither had a silicide or an antisite. ", "lab_check": "Too few measurements could be compared to pass or fail our segregation energies in conducting compounds. Against the only one, a loosely measured free energy in NiAl, r²SCAN bound the guest too strongly, by 438% of the measured size.", "clean_boundary": {"method": "r²SCAN", "crystal": "CsCl type", "sigma": 9, "disorientation_deg": 38.94, "energy_J_m2": 1.198, "excess_volume_A": 0.5, "roomiest_hole_radius_A": 2.11, "roomiest_hole_radius_in_the_bulk_A": 1.6, "repeat_in_coincidence_cells": 1, "found_by": "A search of 5,180 trials on interatomic potentials, ranked by the learned PET-MAD, varied the grains' slide, the boundary's number of atoms and its repeat, at the crystal's composition. r²SCAN relaxed the lowest candidates, and this is the lowest of those that ended soundly, or the simplest that ties with it. Another form lies within 3% of its energy."}, "in_the_perfect_crystal": [{"form": "in place of Ni", "r²SCAN": {"site_without_the_guest": {"neighbours": "8 Al at a mean 2.48 Å and 6 Ni at a mean 2.86 Å", "Voronoi_volume_A3": 11.7}, "guest_to_neighbours_A": {"Al": [2.56, 2.56, 2.56, 2.56, 2.56, 2.56, 2.56, 2.56], "Ni": [2.89, 2.89, 2.89, 2.89, 2.9, 2.9]}, "guest_Voronoi_volume_A3": 12.7, "largest_move_of_the_host_A": 0.08, "guest_Bader_charge_e": -3.3, "guest_Hirshfeld_moment_muB": 0.0}, "PBEsol": {"guest_Hirshfeld_moment_muB": 0.0}, "RPBE": {"guest_Hirshfeld_moment_muB": 0.0}}], "at_the_boundary": [{"form": "in place of Ni, 1.4 Å from the plane", "such_places_per_nm2": 4.06, "r²SCAN": {"site_without_the_guest": {"neighbours": "8 Al at a mean 2.53 Å and 4 Ni at a mean 2.68 Å", "Voronoi_volume_A3": 11.9}, "guest_to_neighbours_A": {"Ni": [2.53, 2.53, 2.89, 2.97, 2.98, 2.98], "Al": [2.57, 2.57, 2.57, 2.63, 2.67, 2.7, 2.71, 2.71]}, "guest_Voronoi_volume_A3": 13.0, "largest_move_of_the_host_A": 0.26, "guest_Bader_charge_e": -2.56, "guest_Hirshfeld_moment_muB": 0.0, "segregation_energy_eV": -0.79}, "PBEsol": {"guest_Hirshfeld_moment_muB": 0.0}, "RPBE": {"guest_Hirshfeld_moment_muB": 0.0}}, {"form": "in place of Ni, 1.6 Å from the plane (the roomiest site)", "such_places_per_nm2": 4.06, "r²SCAN": {"site_without_the_guest": {"neighbours": "8 Al at a mean 2.54 Å and 5 Ni at a mean 2.81 Å", "Voronoi_volume_A3": 12.2}, "guest_to_neighbours_A": {"Ni": [2.52, 2.52, 2.84, 2.89, 2.89], "Al": [2.56, 2.56, 2.56, 2.6, 2.6, 2.64, 2.83, 2.83]}, "guest_Voronoi_volume_A3": 13.0, "largest_move_of_the_host_A": 0.18, "guest_Bader_charge_e": -2.73, "guest_Hirshfeld_moment_muB": 0.0, "segregation_energy_eV": -0.17}}, {"form": "in place of Ni, 2.8 Å from the plane", "such_places_per_nm2": 4.06, "r²SCAN": {"site_without_the_guest": {"neighbours": "7 Al at a mean 2.47 Å and 5 Ni at a mean 2.72 Å", "Voronoi_volume_A3": 11.8}, "guest_to_neighbours_A": {"Ni": [2.37, 2.79, 2.8, 2.93, 2.93], "Al": [2.59, 2.59, 2.6, 2.6, 2.6, 2.62, 2.63]}, "guest_Voronoi_volume_A3": 13.2, "largest_move_of_the_host_A": 0.28, "guest_Bader_charge_e": -2.6, "guest_Hirshfeld_moment_muB": 0.0, "segregation_energy_eV": 0.09}}, {"form": "in place of Ni, 2.7 Å from the plane", "such_places_per_nm2": 4.06, "r²SCAN": {"site_without_the_guest": {"neighbours": "7 Al at a mean 2.46 Å and 5 Ni at a mean 2.71 Å", "Voronoi_volume_A3": 11.7}, "guest_to_neighbours_A": {"Ni": [2.46, 2.67, 2.74, 2.85, 2.85], "Al": [2.55, 2.58, 2.6, 2.6, 2.61, 2.63, 2.63]}, "guest_Voronoi_volume_A3": 13.1, "largest_move_of_the_host_A": 0.2, "guest_Bader_charge_e": -2.5, "guest_Hirshfeld_moment_muB": 0.0, "segregation_energy_eV": 0.18}}, {"form": "in place of Ni, 1.4 Å from the plane (the tightest site)", "such_places_per_nm2": 4.06, "r²SCAN": {"site_without_the_guest": {"neighbours": "7 Al at a mean 2.55 Å and 5 Ni at a mean 2.57 Å", "Voronoi_volume_A3": 11.5}, "guest_to_neighbours_A": {"Ni": [2.43, 2.46, 2.54, 2.54, 2.68], "Al": [2.55, 2.55, 2.56, 2.76, 2.78, 2.78, 2.8]}, "guest_Voronoi_volume_A3": 12.5, "largest_move_of_the_host_A": 0.22, "guest_Bader_charge_e": -1.72, "guest_Hirshfeld_moment_muB": 0.0, "segregation_energy_eV": 0.29}}, {"form": "in place of Ni, 1.3 Å from the plane", "such_places_per_nm2": 4.06, "r²SCAN": {"site_without_the_guest": {"neighbours": "7 Al at a mean 2.54 Å and 4 Ni at a mean 2.56 Å", "Voronoi_volume_A3": 12.0}, "guest_to_neighbours_A": {"Ni": [2.42, 2.54, 2.58, 2.59], "Al": [2.52, 2.58, 2.68, 2.72, 2.72, 2.74, 2.74]}, "guest_Voronoi_volume_A3": 13.3, "largest_move_of_the_host_A": 0.22, "guest_Bader_charge_e": -2.16, "guest_Hirshfeld_moment_muB": 0.0, "segregation_energy_eV": 0.32}}], "lowest_form": {"segregation_energy_eV": {"r²SCAN": -0.79, "PBEsol": -0.72, "RPBE": -0.64}, "agreement": "The methods agree on the sign. In r²SCAN, PBEsol and RPBE the boundary binds the guest. They span 0.15 eV, or 19% of the largest."}, "cohesion": {"method": "The cell is parted at a weak cut, though not the weakest, by 13 Å of vacuum, with a dipole correction, and relaxed. The change in the work of separation is the guest's energy on the faces less that in its lowest form at the boundary (Rice and Wang's measure), so a positive one strengthens it and a negative one embrittles it. This is ideal brittle parting, with no plasticity, and it matters only as far as the guest gathers there. r²SCAN relaxed 4 of the potential's forms on the faces.", "lab_check": "Too few measurements could be compared to pass or fail our changes to cohesion in conducting compounds. r²SCAN had the right sign for 0 of 2 guests that mechanical tests find to strengthen NiAl's boundaries, or for 2 of 2 with the guest left where the cut finds it. No other compound was checked.", "with_the_guest_in_its_lowest_form_on_or_just_under_either_face": {"form": "1.9 Å beneath the outermost plane of a face that ends in Ni, with one Ni site left empty 2.8 Å away", "r²SCAN": {"site_without_the_guest": {"neighbours": "4 Al at a mean 2.38 Å and 3 Ni at a mean 2.57 Å"}, "guest_off_that_site_A": 2.78, "guest_to_neighbours_A": {"Ni": [2.26, 2.42, 2.53, 2.6, 2.81, 2.83], "Al": [2.6, 2.62, 2.69, 2.7, 2.71, 3.15]}, "guest_Voronoi_volume_A3": 12.8, "largest_move_of_the_host_A": 1.65, "guest_Hirshfeld_moment_muB": 0.0, "change_in_work_function_eV": -0.09}, "PBEsol": {"guest_Hirshfeld_moment_muB": 0.0}, "RPBE": {"guest_Hirshfeld_moment_muB": 0.0}}, "with_the_guest_left_where_that_cut_finds_it": {"form": "in place of Ni, 0.4 Å beyond the outermost plane of a face that ends in Ni", "r²SCAN": {"site_without_the_guest": {"neighbours": "4 Al at a mean 2.38 Å and 3 Ni at a mean 2.57 Å"}, "guest_off_that_site_A": 0.38, "guest_to_neighbours_A": {"Ni": [2.47, 2.47, 2.94], "Al": [2.51, 2.61, 2.61, 2.65]}, "largest_move_of_the_host_A": 0.1, "guest_Bader_charge_e": -1.3, "guest_Hirshfeld_moment_muB": 1.05, "change_in_work_function_eV": -0.11, "segregation_energy_eV": -0.03}, "PBEsol": {"guest_Hirshfeld_moment_muB": 0.0}, "RPBE": {"guest_Hirshfeld_moment_muB": 0.7}, "change_in_work_of_separation_eV_per_guest": {"r²SCAN": 0.76, "PBEsol": 0.82, "RPBE": 0.93}}}, "structure": {"about": "The lowest form at the boundary, relaxed in r²SCAN, in Å, from the guest outwards. The boundary is normal to z.", "cell": [[6.075, 6.075, 0.0], [-6.075, 6.075, 0.0], [0.0, 0.0, 27.729]], "atoms": "W 0.00 0.00 0.00; Ni 2.03 -1.49 -0.26; Ni -2.03 -1.49 -0.26; Al 0.00 -1.68 -1.95; Al -2.08 1.31 0.77; Al 2.08 1.31 0.77; Al 0.00 -2.19 1.45; Al 0.00 0.60 2.60; Al 0.00 2.42 -1.20; Al 2.05 0.36 -1.74; Al -2.05 0.36 -1.74; Ni 0.00 2.61 1.25; Ni 0.00 0.73 -2.88; Ni -1.96 -0.80 2.10; Ni 1.96 -0.80 2.10; Ni 4.05 0.19 -0.16; Ni -4.05 0.19 -0.16; Ni 2.05 2.01 3.05; Ni -2.05 2.01 3.05; Ni 0.00 -1.43 3.98; Ni -2.02 -3.53 1.21; Ni 2.02 -3.53 1.21; Al 2.02 -3.67 -1.25; Al -2.02 -3.67 -1.25; Ni -2.03 2.35 -3.11; Ni 2.03 2.35 -3.11; Ni 0.00 -1.33 -4.34; Ni 0.00 4.63 -0.24; Al -4.03 -2.01 1.28; Al 4.03 -2.01 1.28; Al -4.06 -1.63 -1.81; Al 4.06 -1.63 -1.81; Al -4.05 0.52 2.51; Al 4.05 0.52 2.51; Al 0.00 3.28 3.56; Ni 0.00 -3.76 -3.12; Al -2.03 -0.08 4.45; Al 2.03 -0.08 4.45; Al 2.00 -2.79 3.51; Al -2.00 -2.79 3.51; Al -2.02 0.14 -4.50; Al 2.02 0.13 -4.50; Al 0.00 -4.92 0.76; Ni 4.05 0.72 -2.92; Ni -4.04 0.72 -2.92; Al -2.02 -2.66 -3.79; Al 2.02 -2.66 -3.79; Al 0.00 3.42 -3.75; Ni 0.00 1.26 4.95; Ni 0.00 -4.15 3.02; Ni 0.00 1.38 -5.22; Ni 0.00 5.18 2.13; Ni -4.01 -1.45 3.90; Ni 4.01 -1.45 3.90; Al 0.00 -5.76 -1.77; Ni -4.05 -1.34 -4.31; Ni 4.05 -1.34 -4.31; Al -2.03 2.61 5.42; Al 2.04 2.61 5.42; Al 0.00 -0.78 6.35; Al 0.00 -3.49 5.40; Ni -4.06 1.25 4.90; Ni 4.06 1.25 4.90; Al 0.00 -3.33 -5.64; Ni 2.02 -2.12 5.88; Ni -2.02 -2.12 5.88; Al -2.02 2.75 -5.62; Al 2.02 2.75 -5.62; Al 0.00 -0.58 -6.62; Ni -2.02 -1.90 -6.10; Ni 2.02 -1.90 -6.10; Ni -4.06 1.39 -5.24; Ni 4.06 1.39 -5.24; Ni 0.00 3.94 5.92; Ni 2.03 0.57 6.86; Ni -2.03 0.57 6.86; Ni -2.03 0.77 -7.03; Ni 2.03 0.77 -7.03; Ni 0.00 4.17 -6.10; Al 0.00 5.95 4.45; Al 0.00 -5.95 -4.52; Al -4.05 -0.79 6.32; Al 4.05 -0.79 6.32; Al 0.00 1.92 7.30; Al -4.05 -0.59 -6.61; Al 4.05 -0.59 -6.61; Al 0.00 2.12 -7.55; Ni 0.00 -2.85 7.79; Ni 0.00 -2.61 -8.01; Al -4.05 1.92 7.28; Al 4.05 1.92 7.28; Al -2.02 -1.43 8.27; Al 2.03 -1.43 8.27; Ni 0.00 -0.08 8.66; Ni -2.03 3.23 7.81; Ni 2.03 3.23 7.81; Al -2.02 -3.95 -7.55; Al 2.02 -3.95 -7.55; Ni 0.00 -5.52 6.85; Al -2.02 -1.25 -8.48; Al 2.03 -1.25 -8.48; Ni 0.00 -5.32 -7.04; Ni -2.02 3.46 -8.00; Ni 2.03 3.46 -8.00; Ni 0.00 0.11 -8.99; Al 0.00 4.64 8.28; Ni -4.05 -0.07 8.64; Ni 4.05 -0.07 8.64; Al -2.02 1.18 9.38; Al 2.03 1.18 9.37; Al 0.00 4.82 -8.48; Al -2.02 1.44 -9.44; Al 2.03 1.44 -9.44; Ni -4.05 0.10 -8.98; Ni 4.05 0.10 -8.98; Ni 0.00 2.65 9.60; Ni 0.00 2.80 -9.94; Al 0.00 -2.12 10.13; Ni -2.02 -3.43 9.58; Ni 2.03 -3.43 9.58; Al 0.00 -4.64 -9.44; Al 0.00 -1.91 -10.36; Al 0.00 -4.89 9.37; Ni -2.02 -3.27 -9.95; Ni 2.03 -3.27 -9.95; Ni 0.00 0.57 10.96; Ni -2.02 -1.04 10.79; Ni 2.03 -1.04 10.79; Ni -2.02 -0.62 -10.86; Ni 2.03 -0.62 -10.86; Al -2.02 3.96 10.13; Al 2.03 3.96 10.13; Al -4.05 -1.91 -10.35; Al 4.05 -1.91 -10.35; Al 0.00 0.84 -11.38; Ni -4.05 0.57 10.96; Ni 4.05 0.57 10.96; Ni 0.00 5.04 10.79; Al -4.05 0.83 -11.38; Al 4.05 0.83 -11.38; Ni -2.02 2.23 -11.73; Ni 2.03 2.23 -11.73; Ni 0.00 5.45 -10.86; Al -2.02 1.00 12.11; Al 2.03 1.00 12.11; Ni 0.00 -3.84 -11.73; Al 0.00 2.94 12.07; Al -2.02 -3.13 12.07; Al 2.03 -3.13 12.07; Ni 0.00 -1.21 -12.65; Al 0.00 -1.11 12.66; Al -2.02 -2.68 -12.63; Al 2.03 -2.68 -12.63; Al 0.00 3.39 -12.63; Al 0.00 -5.07 12.11; Al -2.02 0.16 -13.11; Al 2.03 0.16 -13.11; Ni -4.05 -1.21 -12.65; Ni 4.05 -1.21 -12.65; Al -4.05 -1.11 12.66; Al 4.05 -1.11 12.66; Ni 0.00 1.12 13.70; Ni 0.00 -3.29 13.63; Ni -2.02 2.78 13.63; Ni 2.03 2.78 13.63; Ni -4.05 1.12 13.70; Ni 4.05 1.12 13.70; Al 0.00 -5.91 -13.11"}, "run_times": ["relaxations with the learned potential PET-MAD, which propose the guest's sites, 3 runs (128 to 168 atoms): 65 to 257 s each on 16 vCPUs (AMD EPYC, Intel Xeon).", "r²SCAN relaxation, 11 runs (128 to 168 atoms): 71 to 370 s each on 8 vCPUs (AMD EPYC, AMD EPYC 9755, Intel Xeon).", "r²SCAN single point, with a search for lower electronic states, in the DFT code, 2 runs (128 atoms): 30 to 32 s each on one H200.", "r²SCAN single point, with a search for lower electronic states, in the DFT code, 7 runs (128 to 432 atoms): 38 to 159 s each on one H100.", "PBEsol stresses of the perfect crystal, for its lattice, in the DFT code (2 atoms): 5 s on 16 vCPUs (AMD EPYC).", "PBEsol single point, with a search for lower electronic states, in the DFT code, 3 runs (128 to 168 atoms): 20 to 27 s each on one H200.", "PBEsol single point, with a search for lower electronic states, in the DFT code, 2 runs (128 to 168 atoms): 56 to 314 s each on 16 vCPUs (AMD EPYC).", "RPBE stresses of the perfect crystal, for its lattice, in the DFT code (2 atoms): 7 s on 16 vCPUs (AMD EPYC).", "RPBE single point, with a search for lower electronic states, in the DFT code, 2 runs (128 to 168 atoms): 18 to 24 s each on one H200.", "RPBE single point, with a search for lower electronic states, in the DFT code, 2 runs (128 to 168 atoms): 88 to 276 s each on 16 vCPUs (AMD EPYC).", "r²SCAN single point, with a search for lower electronic states, in the DFT code, 7 runs (168 atoms): 582 to 1,399 s each on 16 vCPUs (AMD EPYC, Intel Xeon).", "r²SCAN relaxation (168 atoms): 17 s on one H200.", "r²SCAN relaxation, 3 runs (168 atoms): 180 to 627 s each on 16 vCPUs (Intel Xeon).", "r²SCAN relaxation, 4 runs (168 to 432 atoms): 17 to 21 s each on one H100.", "r²SCAN single point, with a search for lower electronic states, in the DFT code, in which at least one calculation stopped for want of memory (168 atoms): 1,239 s on 16 vCPUs (AMD EPYC).", "r²SCAN single point, with a search for lower electronic states, in the DFT code (168 atoms): 1,571 s on 32 vCPUs (Intel Xeon).", "PBEsol single point, with a search for lower electronic states, in the DFT code, 2 runs (168 atoms): 27 to 39 s each on one H100.", "RPBE single point, with a search for lower electronic states, in the DFT code, 3 runs (168 atoms): 28 to 40 s each on one H100."]}